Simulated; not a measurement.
{"formula": "BiSnSe3", "space_group": "P2_1/m", "property": "orbital make-up of the electronic states", "method": {"name": "r²SCAN+rVV10, with Löwdin's projections of the states", "program": "our DFT code", "known_error": "In our tests on 61 crystals, our DFT code and VASP agreed within 0.05 eV on a centre and 1 point on a share nine times in ten, but another choice of orbitals often changes a share by 10 to 60% of itself, and typically moves a centre by 0.1 eV, or by 0.3 for an early metal's d and 0.7 for a metal's p."}, "notes": ["Our DFT code projects the states on free atoms' orbitals, made orthogonal by Löwdin's method, and our own script averages over energy, so counts and shares are approximate.", "A shell's centre is the mean energy of the middle 80% of its filled states, over all its element's atoms, and its marks are the means around their 10% and 90% points. Its count includes its share of the bonds, so a formally empty shell has one too.", "Energies are from the Fermi level, and states are counted down to −17 eV. A shell may have gaps between its marks, so its centre is a mean and needn't be a level. Weight in a distant band can pull a mark far out, and the centre too.", "Densities of states are of both spins, and are converged to about 5%, except beside narrow peaks and in dips. Those at the Fermi level are averaged over about 0.1 eV, so beside a steep edge they take in its tail.", "The rest of the states lies in shells that aren't named, such as most elements' outer s, or in no orbital, as between the atoms.", "These states are calculated without spin–orbit coupling, which would split Bi 6p, Se 4p and Sn 5p."], "structure": {"cell": {"a": 6.82, "b": 4.047, "c": 10.481, "beta": 98.55}, "sites": [["Bi", "2e", 0.1452, 0.25, 0.1459], ["Sn", "2e", 0.2709, 0.25, 0.5159], ["Se", "2e", 0.5428, 0.25, 0.3316], ["Se", "2e", 0.745, 0.25, 0.0191], ["Se", "2e", 0.9463, 0.25, 0.6504]], "relaxed_in": "r²SCAN+rVV10", "starting_structure": "a calculated one from the Alexandria database"}, "values": {"filled_shells": {"Bi 6s": {"electrons_per_atom": 2.0, "centre_eV": -11.0, "lower_mark_eV": -14.4, "upper_mark_eV": -4.7}, "Bi 6p": {"electrons_per_atom": 2.3, "centre_eV": null, "lower_mark_eV": null, "upper_mark_eV": -2.2}, "Sn 5s": {"electrons_per_atom": 1.6, "centre_eV": -6.68, "lower_mark_eV": -11.0, "upper_mark_eV": -0.5}, "Sn 5p": {"electrons_per_atom": 1.9, "centre_eV": null, "lower_mark_eV": null, "upper_mark_eV": -2.4}, "Se 4p": {"electrons_per_atom": 4.5, "centre_eV": -3.04, "lower_mark_eV": -5.9, "upper_mark_eV": -1.3}}, "states_at_the_fermi_level_per_eV_per_atom": 0.32, "mean_states_per_eV_per_atom_in_ranges_from_the_fermi_level": {"−1.5 to 0 eV": 0.27, "−0.3 to 0 eV": 0.36, "0 to 0.3 eV": 0.36, "0 to 1.5 eV": 0.24}, "shares_at_the_fermi_level_percent": {"Se 4p": 60, "Sn 5s": 25, "Bi 6p": 7, "Sn 5p": 2, "Bi 6s": 2, "the rest": 4}, "states_at_the_fermi_level_per_eV_per_atom_of_its_element": {"Bi 6s": 0.029, "Bi 6p": 0.12, "Sn 5s": 0.4, "Sn 5p": 0.033, "Se 4p": 0.32}}, "ground_state": {"method": "r²SCAN+rVV10", "program": "our DFT code", "energy_above_hull_meV_per_atom": 68, "magnetic_order": "none"}, "notes_on_the_results": {"notes": ["Part of Bi 6p lies far down, among the s bands, which pull its lower mark down to −11.5 eV, and can pull its centre too, which comes out at −4.53 eV, so neither is given as a value.", "Part of Sn 5p lies far down, among the s bands, which pull its lower mark down to −13.7 eV, and can pull its centre too, which comes out at −5.42 eV, so neither is given as a value.", "Within 1.5 eV of the Fermi level the density of states, per eV and atom and averaged over about 0.1 eV, is highest (0.61) at the lower end of that range. Within 1.5 eV of the Fermi level it is lowest (0.004) at +0.70 eV."]}, "run_times": {"this_property": ["Our DFT code, r²SCAN+rVV10 single point with density of states (10 atoms, 216 k-points, 1,120-point k-mesh for the density of states): 47 s on 16 vCPUs (AMD EPYC)."]}}